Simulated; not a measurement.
{"formula": "ScAlCO", "space_group": "R-3m", "property": "surface energy and band edges", "of": {"face": "(0 0 0 1)", "terminations": ["Al, with C at 0.72 Å beneath it as cut", "O, with Sc at 1.00 Å beneath it as cut"]}, "method": {"name": "r²SCAN on a slab", "program": "dft"}, "notes": ["The cut breaks 10.8 Al–O (1.84 Å) bonds per nm², for the two new faces together.", "The slab's two sides differ, so its energy and stress are their means, and any pair of numbers is in the order of the terminations.", "The slab is bare and stoichiometric. A learned potential (PET-OMat) chose its cut.", "The remaining notes are on the crystal's structure and ground state.", "A real form can lie above another if it is made at high pressure or temperature. DFT can also misrank two forms, as r²SCAN puts rutile above anatase, and hcp Co above bcc."], "caution": "Some of these results are doubtful; see the notes after them.", "values": {"mean_surface_energy_J_per_m2": null, "ionisation_energy_eV": null, "electron_affinity_eV": null}, "structure": {"cell": {"a": 3.27, "c": 30.08}, "sites": [["Sc", "3a", 0, 0, 0], ["Sc", "3b", 0, 0, 0.5], ["Al", "6c", 0, 0, 0.2391], ["C", "6c", 0, 0, 0.1181], ["O", "6c", 0, 0, 0.3002]], "relaxed_in": "r²SCAN", "starting_structure": "a measured one from the Crystallography Open Database", "slab": {"atoms": 24, "thickness_A": 30.1, "surface_cell": {"a": 3.27, "b": 3.27, "gamma": 120.0}}}, "ground_state": {"method": "r²SCAN", "program": "dft", "energy_above_hull_meV_per_atom": 15, "magnetic_order": "none"}, "notes_on_the_results": {"notes": ["As cut, the slab seems to have an electric field inside, from a polar cut or from charge that passes between its sides, and it wasn't relaxed. Another termination of this face needn't have one. Such a field tilts a slab's levels, and makes its energy depend on its thickness. So its figures are unreliable, and none is given as a value.", "The remaining notes are on the crystal's structure and ground state.", "The crystal lies 15 meV per atom above another structure of this formula, one from the Materials Project in space group P6_3mc.", "At its size, the gap in r²SCAN is typically 20 to 40% too narrow, by our tests, and can be under half the real one."], "on_the_method": {"known_error": "None applies, since it gives no value."}}, "run_times": {"this_property": ["The learned potential PET-OMat, first guess at the structure, which DFT may not use (8 atoms): 9 s on 4 vCPUs (Intel Xeon).", "The learned potential PET-OMat, screening and relaxations of candidate slabs, 3 runs (at most 128 atoms): from 32 s (1 face) to 5.1 min (13 faces) on 16 vCPUs (AMD EPYC), summing to 6.8 min.", "r²SCAN relaxation in a fixed cell, 9 runs (cell with vacuum): from 18 s (48 atoms, 28 k-points, 4 steps) to 97 s (48 atoms, 48 k-points, 7 steps) on 16 vCPUs (AMD EPYC), summing to 5.9 min.", "r²SCAN single point, 13 runs: from 12 s (32 atoms, 27 k-points, cell with vacuum) to 94 s (48 atoms, 102 k-points, cell with vacuum) on 16 vCPUs (AMD EPYC), summing to 7.8 min.", "r²SCAN single point, 10 runs: from 12 s (8 atoms, 324 k-points) to 33 s (32 atoms, 14 k-points, cell with vacuum) on 4 vCPUs, summing to 3.7 min.", "r²SCAN single point with band energies, 3 runs (cell with vacuum): from 27 s (48 atoms, 27 k-points, bands at 23 k-points) to 65 s (96 atoms, 15 k-points, bands at 17 k-points) on 16 vCPUs (AMD EPYC), summing to 2.0 min.", "r²SCAN single point with band energies, 2 runs (8 atoms, bands at 1 k-point): 5 s (196 k-points) and 6 s (169 k-points) on 4 vCPUs (AMD EPYC).", "HSE06 single point with band energies (8 atoms, 169 k-points, bands at 2 k-points): 12 s on 16 vCPUs (AMD EPYC).", "HSE06 single point, 4 runs (cell with vacuum): from 32 s (32 atoms, 10 k-points) to 2.3 min (64 atoms, 6 k-points) on 16 vCPUs (AMD EPYC), summing to 4.7 min.", "Together these used 7.6 vCPU-hours.", "These runs were for 5 cuts of its faces together."]}}